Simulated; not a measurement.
{"formula": "ZrTi2Zn9", "space_group": "R-3m", "property": "relaxed structure and formation energy", "method": {"name": "r²SCAN", "program": "dft", "known_error": "On alloys and other crystals with few anions or none in our tests, it missed measured formation enthalpies by 0.05 eV per atom and volumes by 1.5% on average. Its competing phases and elements may have used any of our builds. Put on one zero, their energies agreed within 0.13 meV per atom in nine of ten, but about one magnetic run in fifty ended in another state."}, "notes": ["A learned potential took the relaxation's first steps, and DFT finished it. No distortion of lower symmetry was looked for, except any that an order of spins or orbitals brings, so the crystal may be unstable against one.", "The hull is built from a list of measured and predicted phases of these elements, in the same method. Most of those were relaxed by a learned potential and then loosely by DFT, which in a few left the potential's cell as it was.", "In our tests the cohesive energies of 22 transition metals missed by 0.4 eV per atom on average, and a compound carries its elements' errors in proportion.", "The states at the Fermi level are averaged over about 0.1 eV.", "A label such as Zn1 counts that element's sites, in the structure's order.", "The formation energy is relative to ω-Zr (lower in r²SCAN than its usual form), ω-Ti (lower in r²SCAN than its usual form) and hcp Zn.", "Our list of phases has no other structure of this formula, so none was compared.", "r²SCAN can give a metal moments that are too large, or that the real one lacks, and can choose the wrong order."], "values": {"formation_energy_eV_per_atom": -0.245, "energy_above_hull_meV_per_atom": 27, "cohesive_energy_eV_per_atom": 2.6, "band_gap_eV": 0.0, "states_at_fermi_level_per_eV_per_atom": 0.39, "unenhanced_sommerfeld_coefficient_mJ_per_K2_per_mol_of_atoms": 0.93, "density_g_per_cm3": 7.15, "volume_Å3_per_atom": 15.02, "magnetic_order": "antiferromagnetic", "kind_of_order_is_decided_in_this_method": true, "net_moment_μB_per_formula_unit": 0.0, "dimensions_of_bonding": 3, "is_polar": false, "nearest_neighbours_Å": {"Zn–Zn": 2.48, "Ti–Zn": 2.89, "Zr–Zn": 2.92}, "neighbours": {"Zr": "18 Zn (6 at 2.92 and 12 at 3.28 Å) and 2 Ti at 3.54 Å", "Ti": "12 Zn (3 at 2.89, 6 at 2.92 and 3 at 2.97 Å), 3 Ti at 3.11 Å and 1 Zr at 3.54 Å", "Zn1": "6 Zn at 2.48 Å and 6 Ti at 2.97 Å [icosahedron]", "Zn2": "9 Zn (3 at 2.54, 3 at 2.56 and 3 at 2.92 Å) and 3 Zr at 2.92 Å", "Zn3": "7 Zn at 2.48 to 2.58 Å, 3 Ti (1 at 2.89 and 2 at 2.92 Å) and 2 Zr at 3.28 Å [icosahedron]"}, "lowest_mixture_of_other_formulas": [{"formula": "TiZn2", "space_group": "P6_3/mmc", "share_of_atoms": 0.5, "formation_energy_eV_per_atom": -0.29, "structure_is_from": "the Materials Project"}, {"formula": "ZrZn4", "space_group": "Fm-3m", "share_of_atoms": 0.307, "formation_energy_eV_per_atom": -0.284, "structure_is_by_analogy": true}, {"formula": "Zr5Zn39", "space_group": "C2/m", "share_of_atoms": 0.193, "formation_energy_eV_per_atom": -0.203, "structure_is_from": "the Materials Project"}], "energy_above_that_mixture_meV_per_atom": 27}, "structure": {"cell": {"a": 5.056, "c": 24.423}, "sites": [["Zr", "3a", 0, 0, 0], ["Ti", "6c", 0, 0, 0.1449], ["Zn", "3b", 0, 0, 0.5], ["Zn", "6c", 0, 0, 0.3346], ["Zn", "18h", 0.1634, 0.8366, 0.2479]], "relaxed_in": "r²SCAN", "before_relaxation": {"source": "a calculated one from the Alexandria database", "space_group": "R-3m", "cell": {"a": 5.119, "c": 24.606}, "sites": [["Zr", "3a", 0, 0, 0], ["Ti", "6c", 0, 0, 0.1441], ["Zn", "3b", 0, 0, 0.5], ["Zn", "6c", 0, 0, 0.3348], ["Zn", "18h", 0.163, 0.837, 0.2472]]}}, "run_times": {"relaxation_and_ground_state": ["The learned potential PET-MAD, first guess at the structure, which DFT may not use (12 atoms): 14 s on 4 vCPUs (AMD EPYC).", "r²SCAN single point, 3 runs (12 atoms): from 9 s (64 k-points, spin-polarised) to 18 s (256 k-points, spin-polarised, light settings) on 4 vCPUs (AMD EPYC), summing to 39 s.", "r²SCAN single point, 8 runs (spin-polarised): from 15 s (12 atoms, 500 k-points) to 42 s (24 atoms, 128 k-points, light settings) on 16 vCPUs (AMD EPYC), summing to 3.0 min.", "r²SCAN relaxation, 2 runs (256 k-points, spin-polarised): 16 s (12 atoms, 5 steps) and 53 s (24 atoms, 4 steps) on 16 vCPUs (AMD EPYC).", "r²SCAN single point (12 atoms, 256 k-points, spin-polarised, light settings): 2.9 min on 4 vCPUs (AMD EPYC).", "r²SCAN single point (24 atoms, 128 k-points, spin-polarised, light settings): 30 s on 16 vCPUs (AMD EPYC).", "r²SCAN single point with band energies (24 atoms, 256 k-points, bands at 88 k-points, spin-polarised): 57 s on 16 vCPUs (AMD EPYC).", "Together these used 1.8 vCPU-hours."]}}